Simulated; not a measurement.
{"film": "amorphous InGaZnO₄", "defect": "one added Cl", "series": "Added Cl atoms in amorphous InGaZnO₄, from site to site", "method": "Plane-wave PAW DFT in our DFT code, at the one k-point (¼, ¼, ¼) and at the film's own fixed lattice. r²SCAN found the structures, with the middle of a smooth cutoff at 330 eV in the searches and then at 540 eV. HSE06, DD-PBE0 and HISS are single points at those structures, at 510 eV. DD-PBE0 has 1/ε∞ = 0.276 of exact exchange, by the film's calculated ε∞, and HISS is a double range-separated hybrid. An even number of electrons was relaxed without spin, and then tested for a lower magnetic state in r²SCAN, but not in the hybrids. \"HSE06, relaxed\" is no single point, but has each structure converged again in HSE06. At each charge DFT relaxed starting structures about the site. Where a first round of those gave a form of the wanted sort, with an even number of electrons, a learned potential proposed more. The lowest form of that sort was taken, which needn't be the lowest in the cell. Where hops were searched, it then settled, step by step, into any lower minimum that it reaches with its charge kept, either over less than 0.2 eV or, if that minimum is no hop away, by a way no higher than its lowest hop. The film wasn't annealed about it. Only the ion Cl⁻ was searched, between the film's atoms or in the place of an O that it pushes out. The first starts lay within about 3.5 Å of the chosen O, and were followed wherever they relaxed to. A formation energy has the Fermi level at the same method's conduction edge, counts Cl from ½Cl₂ at rest, and has Kumagai and Oba's correction for a charge's images. The edges are from a 2×2×2 mesh through Γ. Electrons that spread over more than a quarter of the atoms are the band's, and give no value. Atoms' charges and spins, lengths and harmonic wavenumbers are r²SCAN's, the last with all but the defect's own atoms held. A free energy adds the ideal gases, those atoms' modes and an O₂'s spin states, less the chosen O's three modes for each O of the film that those atoms include or replace, and no other change in the film's vibrations or edges. To see whether the glass itself had relaxed, each of r²SCAN's forms was undone and relaxed, which can miss a gain. A form one hop away wasn't, and may include one. It's the end of a hop that was recorded, and others may end lower. In, Ga and Zn count as bonded to O, F or N within 2.65, 2.35 and 2.5 Å, and to Cl within 0.35 more. Two anions are bonded within 2.1 Å, or 2.3 with Cl. A metal's count of O leaves out an added O₂. Its bond to O is broken or made if it passes that length by 0.15 Å on both sides. Coordinates are in Å from the middle of the defect's anions, or from the O that has most of a lone hole, as are a form's distances to the chosen site and to other forms. The film's change leaves out any atom that is added or taken out, with its bonds.", "film's_making": "The film is modelled by 8 cubic, periodic and stoichiometric cells of 168 atoms, with no surface and no hydrogen of their own. A learned potential cooled each from a melt, at 10 K/ps from 1,900 to 700 K, at no pressure. r²SCAN relaxed the cells to zero pressure, though a cube keeps a shear stress of about 1 GPa, and aged them: it put a vacancy (neutral, and +2) or a proton at each O, or a hydride beside each metal atom, relaxed, undid that and relaxed again, and kept any form that was over 0.04 eV lower with no O–O or metal–metal bond. A wider search can still find lower ones. A sputtered or ALD film isn't made so, and its structure may differ.", "known_errors": "At 30 sites of ten such defects in three compositions, r²SCAN's search was repeated with up to twice the starts and other random shakes. Of their 55 forms, 51 kept their energy within 0.05 eV. The other four differed by 0.3 to 0.5 eV (20 to 35% of r²SCAN's mean gap), two each way, so a search can miss a lower form. In cells four times as large, relaxed again in r²SCAN at the lower cutoff and with no new search, 55 formation energies moved by 0.13 eV, and 39 levels by 0.12 (root mean squares; both about 9% of that gap). Those of charged added O, of two holes and of two trapped electrons moved by up to 0.5. At the same structures, 16 r²SCAN levels differed in VASP by 0.04 eV, and 47 formation energies by 0.08 (root mean squares; 3 and 6% of that gap).", "lab_check": "No energy or level of this defect in an amorphous film was compared with a measurement, so those and their trends with composition are unchecked. In crystals, the enthalpies of making ZnCl₂, GaCl₃ and InCl₃ from their metals' oxides and Cl₂, with O₂ given off, were compared with measured ones, at 298 K and with r²SCAN's harmonic modes. HSE06's were 0.06 eV off for each Cl (a root mean square; 25% of these small enthalpies), within our bar of 0.2 eV, r²SCAN's 28%, DD-PBE0's 24% and HISS's 9%. HSE06's changes between metals were off by 12% of the measured changes, within our bar of 50%. None has dispersion, which would lower these open crystals, so errors may cancel there. HSE06's gap of amorphous InGaZnO₄ is 21% under measured ones, and DD-PBE0's and HISS's are 8 to 9% over.", "cell": {"atoms": "In24 Ga24 Zn24 O96", "side_Å": 12.93, "film's_density_g/cm³": 5.84}, "site": "cell 2, site 148, an O that was chosen at random, apart from its cell's others", "cell's_gap_eV": {"r²SCAN": 1.43, "HSE06": 2.58, "DD-PBE0": 3.53, "HISS": 3.49, "HSE06, relaxed": 2.64}, "calculated_static_permittivity_in_the_correction": 13.1, "charges": [{"charge": "−1", "starting_structures": "45", "it_is": "a chloride ion", "its_anions": [{"atom": "Cl", "its_metals_(and_how_many_O_each_has)": "Zn at 2.63 Å (4 O), In at 2.69 Å (5 O), Zn at 2.81 Å (4 O), In at 2.96 Å (6 O)", "Bader_charge_e": -0.72}], "from_the_chosen_site_Å": 2.6, "film's_change": {"furthest_move": "O by 1.37 Å", "move_over_0.5_Å": "3 O and 2 Ga", "bonds_broken": "1 Ga–O and 1 Zn–O", "bonds_made": "1 In–O, 2 Ga–O and 1 Zn–O"}, "atoms_within_3.5_Å_xyz": "Cl 0.00 0.00 0.00; Zn 2.30 -0.54 1.16; In -1.30 2.36 -0.05; Zn -2.64 -0.82 0.51; O 0.90 -1.99 -1.87; In -0.04 -2.96 -0.14; O -2.54 1.00 1.24; O 2.41 1.48 1.04; O 0.58 2.76 -1.15; O -1.88 -2.25 -0.90; Ga -0.05 1.61 -2.66; O 1.26 -2.49 1.43; Zn -1.22 -1.44 -2.51; O 3.02 -0.38 -0.80; O -1.54 -2.16 1.71; O -1.84 1.73 -2.02; O -0.32 2.71 1.89; O 0.13 -0.28 3.31; In 2.61 1.85 -0.99; O 1.77 0.91 -2.82; Ga -0.06 -2.03 2.82; In -1.39 1.13 2.98", "its_own_atoms'_wavenumbers_cm⁻¹": [233, 197, 143], "formation_energy_eV": {"r²SCAN": -1.12, "HSE06": -0.79, "DD-PBE0": -1.21, "HISS": -1.09, "HSE06, relaxed": -0.82}, "of_which_the_images'_correction_in_r²SCAN_eV": 0.1, "to_add_for_a_free_energy_eV": {"against": "1 bar of Cl₂", "100 °C": 0.34}}], "notes": ["At charge −1, this is the form into which it settled while its hops were searched, 0.08 eV under the first search's lowest in r²SCAN."], "note_on_the_runs": "A run of rough relaxations has up to four, with the time of all and the steps of the longest.", "run_times": ["rough r²SCAN relaxations of a search, in our DFT code, 15 runs (168 to 169 atoms): 65 to 2,769 s each on 4 vCPUs (AMD EPYC, Intel Xeon).", "relaxations with a learned potential, and not DFT (169 atoms): 6 s on one shared H100.", "r²SCAN relaxation and single point, in our DFT code, 5 runs (168 to 169 atoms): 148 to 236 s each on 8 vCPUs (AMD EPYC, Intel Xeon).", "single points in HSE06, DD-PBE0, HISS, with the search for lower states, in our DFT code, 3 runs (168 to 169 atoms): 43 to 45 s each on one H100.", "HSE06 relaxation and single point, in our DFT code, 2 runs (169 atoms): 34 to 36 s each on one H100.", "r²SCAN force constants by finite differences, in our DFT code, 3 runs (168 to 169 atoms): 171 to 254 s each on 8 vCPUs (AMD EPYC, Intel Xeon).", "the molecule Cl₂ in each method, with its modes, in our DFT code (2 atoms): 143 s on 8 vCPUs (AMD EPYC).", "HSE06 relaxation and single point, in our DFT code (168 atoms): 28 s on one H200.", "single points in r²SCAN, HSE06, DD-PBE0, HISS, with the search for lower states, in our DFT code (168 atoms): 114 s on one H200.", "single points in HSE06, with the search for lower states, in our DFT code (168 atoms): 34 s on one H200."]}